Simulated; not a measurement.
{"formula": "GdAlO3", "space_group": "R-3c", "property": "infrared spectrum", "method": {"name": "r²SCAN, from the harmonic vibrations at Γ and the Born charges, with those charges from Berry phases, and with the electronic permittivity in HSE06", "program": "dft", "known_error": "In our tests of r²SCAN on 200 measured infrared and Raman lines of 41 crystals, half of the frequencies were within 1.6% and nine in ten within 7%, soft ones worst, but no intensity was compared with a measurement; none of those tests was on a magnet."}, "notes": ["In our tests HSE06's electronic permittivity was 5% below the measured one in MnO, and 7 to 25% below PBEsol+U's in four oxides.", "By symmetry, the optical modes are A1g + 4Eg, seen in Raman spectra alone; 3A2u + 5Eu, seen in infrared spectra alone; and 2A1u + 3A2g, seen in neither.", "Only a few kinds of bond are examined in naming a mode's motion, so it may also stretch others.", "The lines are at their harmonic, transverse frequencies. Stability away from Γ wasn't calculated. Intensities are areas, averaged over directions and for a mole of the formula as it's written. A relative one has the largest as 100, and is null where symmetry forbids the line. Brackets give the direction of the field that is absorbed. Only the main shares of the kinetic energy are given.", "The remaining notes are on the crystal's structure and ground state.", "The gap in r²SCAN is typically 20 to 30% too narrow, by our tests.", "r²SCAN can choose the wrong magnetic order, or give one to a crystal that really has none."], "structure": {"cell": {"a": 5.29, "c": 12.74}, "sites": [["Gd", "6a", 0, 0, 0.25], ["Al", "6b", 0, 0, 0], ["O", "18e", 0.4347, 0, 0.25]], "relaxed_in": "r²SCAN", "starting_structure": "a calculated one from the Open Quantum Materials Database"}, "values": {"infrared_active_lines": 8, "strongest_line_cm-1": 450, "its_intensity_km_per_mol": 1945, "total_intensity_km_per_mol": 4339, "highest_polar_longitudinal_frequency_cm-1": 776, "lines": [{"frequency_cm-1": 39, "symmetry": "Eg", "relative_intensity": null, "raman_active": true, "kinetic_energy": "O 70%, Gd 30%"}, {"frequency_cm-1": 102, "symmetry": "A2g", "relative_intensity": null, "raman_active": false, "kinetic_energy": "Gd 99%"}, {"frequency_cm-1": 109, "symmetry": "A2u (∥ c)", "relative_intensity": 26, "raman_active": false, "kinetic_energy": "O 58%, Gd 31%"}, {"frequency_cm-1": 185, "symmetry": "Eg", "relative_intensity": null, "raman_active": true, "kinetic_energy": "Gd 70%, O 30%"}, {"frequency_cm-1": 189, "symmetry": "Eu (⊥ c)", "relative_intensity": 38, "raman_active": false, "kinetic_energy": "O 60%, Gd 26%"}, {"frequency_cm-1": 317, "symmetry": "Eu (⊥ c)", "relative_intensity": 2, "raman_active": false, "kinetic_energy": "O 81%"}, {"frequency_cm-1": 333, "symmetry": "A1g", "relative_intensity": null, "raman_active": true, "kinetic_energy": "O 100%"}, {"frequency_cm-1": 428, "symmetry": "A2u (∥ c)", "relative_intensity": 31, "raman_active": false, "kinetic_energy": "Al 66%, O 33%"}, {"frequency_cm-1": 450, "symmetry": "Eu (⊥ c)", "relative_intensity": 100, "raman_active": false, "kinetic_energy": "Al 56%, O 44%", "motion": "stretches Al–O"}, {"frequency_cm-1": 462, "symmetry": "A2g", "relative_intensity": null, "raman_active": false, "kinetic_energy": "O 99%"}, {"frequency_cm-1": 463, "symmetry": "A1u", "relative_intensity": null, "raman_active": false, "kinetic_energy": "O 89%"}, {"frequency_cm-1": 496, "symmetry": "Eg", "relative_intensity": null, "raman_active": true, "kinetic_energy": "O 100%", "motion": "stretches Al–O"}, {"frequency_cm-1": 500, "symmetry": "Eu (⊥ c)", "relative_intensity": 5, "raman_active": false, "kinetic_energy": "Al 98%", "motion": "stretches Al–O"}, {"frequency_cm-1": 511, "symmetry": "A1u", "relative_intensity": null, "raman_active": false, "kinetic_energy": "Al 89%"}, {"frequency_cm-1": 535, "symmetry": "Eg", "relative_intensity": null, "raman_active": true, "kinetic_energy": "O 100%"}, {"frequency_cm-1": 639, "symmetry": "A2u (∥ c)", "relative_intensity": 11, "raman_active": false, "kinetic_energy": "O 89%", "motion": "stretches Al–O"}, {"frequency_cm-1": 690, "symmetry": "Eu (⊥ c)", "relative_intensity": 11, "raman_active": false, "kinetic_energy": "O 93%", "motion": "stretches Al–O"}, {"frequency_cm-1": 775, "symmetry": "A2g", "relative_intensity": null, "raman_active": false, "kinetic_energy": "O 100%", "motion": "stretches Al–O"}]}, "ground_state": {"method": "r²SCAN", "program": "dft", "energy_above_hull_meV_per_atom": 10, "magnetic_order": "antiferromagnetic"}, "notes_on_the_results": {"notes": ["The Born charges, as means over directions and each element's atoms, are 4.13 for Gd, 2.96 for Al and −2.36 for O.", "The remaining notes are on the crystal's structure and ground state.", "The crystal lies 10 meV per atom above another structure of this formula, a measured one (COD 2014561) in space group Pnma."]}, "run_times": {"this_property": ["r²SCAN finite-difference Γ-point phonons with their ground state (10 atoms, 108 k-points, spin-polarised): 1.7 min on 16 vCPUs (AMD EPYC).", "r²SCAN single point with Berry-phase polarisation, 6 runs (10 atoms, 5×5×5 k-mesh, spin-polarised): 35 to 81 s each on 4 vCPUs (AMD EPYC), summing to 6.8 min.", "HSE06 single point (10 atoms, 3×3×3 k-mesh, spin-polarised): 14 s on 16 vCPUs (AMD EPYC).", "HSE06 DFPT permittivity and Born charges with their ground state (10 atoms, 3×3×3 k-mesh, 4×4×4 k-mesh for the field's response in a reduced basis, 8×8×8 k-mesh for the sum of the electric susceptibility, 3×3×3 k-mesh for the exact exchange in that response, spin-polarised): 8.6 min on 16 vCPUs (AMD EPYC).", "Together these used 3.3 vCPU-hours."]}}